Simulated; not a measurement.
{"formula": "MnF2", "space_group": "Pnma", "property": "magnetic ordering temperature, exchange couplings and magnons", "method": {"name": "r²SCAN+U (U = 1.7 eV on Mn) fit to collinear orders' energies, with a classical Monte Carlo", "program": "The DFT code and UppASD 6.0.2", "known_error": "On oxides and fluorides with a U it was mostly too low, and came within a quarter of the measured ordering temperature for 7 of 9 in our first test but only 1 of 11 in a second, where it gave 0.1 to 2 times the measured one, and it was far too high for a ferromagnetic iodide."}, "notes": ["The couplings are from the energies of collinear orders, with the relaxed crystal held. 24 runs were made, in cells of up to 24 atoms. The k-meshes have 32 to 72 points.", "The magnons are from linear spin-wave theory without anisotropy.", "The Curie–Weiss temperature is much rougher than an ordering temperature, and can have the wrong sign where couplings compete.", "A coupling's neighbours are the number of such pairs that an atom of its first site has, on average.", "With the same couplings, quantum spins S would have mean-field and Curie–Weiss temperatures (S + 1)/S times as large as these classical ones.", "With a U the couplings and magnons may still be too strong. Classical spins order too low, which can hide that in the temperature.", "The remaining notes are on the crystal's structure and ground state.", "In our tests on five chlorides and bromides, the gap in r²SCAN with a U was up to 1.5 eV too narrow. We have tested no fluoride, whose gap may be several eV too narrow.", "r²SCAN+U can choose the wrong magnetic order, or give one to a crystal that really has none."], "caution": "Some of these results are doubtful; see the notes after them.", "values": {"neel_temperature_K": 16, "mean_field_temperature_K": 25, "curie_weiss_temperature_K": -63, "model_keeps_the_order": true, "magnon_bandwidth_meV": 4.3, "fastest_magnon_speed_km_per_s": 0.98, "slowest_magnon_speed_km_per_s": 0.76, "mean_spins_with_what_they_induce_μB": {"Mn": 5.0}, "chief_couplings": [{"pair": "Mn–Mn", "distance_Å": 3.43, "neighbours": 2, "spins": "opposed", "J_meV": -1.94}, {"pair": "Mn–Mn", "distance_Å": 3.46, "neighbours": 2, "spins": "parallel", "J_meV": -1.19}, {"pair": "Mn–Mn", "distance_Å": 3.49, "neighbours": 2, "spins": "parallel", "J_meV": -0.13}, {"pair": "Mn–Mn", "distance_Å": 3.6, "neighbours": 2, "spins": "parallel", "J_meV": -1.03}, {"pair": "Mn–Mn", "distance_Å": 3.77, "neighbours": 4, "spins": "opposed", "J_meV": -1.07}, {"pair": "Mn–Mn", "distance_Å": 4.87, "neighbours": 4, "spins": "opposed", "J_meV": -0.73}, {"pair": "Mn–Mn", "distance_Å": 5.46, "neighbours": 2, "spins": "opposed", "J_meV": -0.02}, {"pair": "Mn–Mn", "distance_Å": 5.57, "neighbours": 2, "spins": "parallel", "J_meV": -0.01}, {"pair": "Mn–Mn", "distance_Å": 6.24, "neighbours": 2, "spins": "parallel", "J_meV": -0.01}, {"pair": "Mn–Mn", "distance_Å": 6.3, "neighbours": 2, "spins": "parallel", "J_meV": 0.0}, {"pair": "Mn–Mn", "distance_Å": 6.47, "neighbours": 4, "spins": "opposed", "J_meV": -0.04}, {"pair": "Mn–Mn", "distance_Å": 6.56, "neighbours": 4, "spins": "parallel", "J_meV": -0.02}, {"pair": "Mn–Mn", "distance_Å": 6.67, "neighbours": 4, "spins": "opposed", "J_meV": -0.02}, {"pair": "Mn–Mn", "distance_Å": 6.69, "neighbours": 2, "spins": "parallel", "J_meV": 0.0}]}, "measured": ["Measured on MnF2 (P42/mnm): Curie-Weiss temperature -80 K.", "Measured on MnF2 (body-centred tetragonal, P42/mnm): Curie-Weiss temperature -82 K.", "Measured on MnF2 (rutile, P42/mnm): Néel temperature 67.7 K.", "Measured on MnF2 (bc tetragonal): Néel temperature 67 K.", "Measured on MnF2 (rutile, P42/mnm): Néel temperature 67.5 K."], "structure": {"cell": {"a": 5.573, "b": 3.464, "c": 6.693}, "sites": [["Mn", "4c", 0.2439, 0.25, 0.1008], ["F", "4c", 0.1376, 0.25, 0.415], ["F", "4c", 0.5077, 0.25, 0.6551]], "relaxed_in": "r²SCAN+U (U = 1.7 eV on Mn)", "starting_structure": "a calculated one from the Materials Cloud three-dimensional crystals database, as copied in the data set Massive Atomic Diversity"}, "ground_state": {"method": "r²SCAN+U", "program": "dft", "energy_above_hull_meV_per_atom": 57, "magnetic_order": "antiferromagnetic"}, "notes_on_the_results": {"notes": ["They are fitted to E = −Σ J e·e over pairs of unit vectors, so a positive J favours parallel spins. There are 14 couplings, out to 6.7 Å, which take in those of longer bonds. The fit has no separate term for 3 bonds within that reach, the shortest at 6.02 Å, so their couplings are either missing or taken in by others. The model lacks a coupling between spins two steps apart along a row of neighbours, at 6.9 Å, which no order in a merely doubled cell can show. The fit misses the energies by 0.00 meV per spin, where those energies span 11 meV per spin.", "All of one atom's couplings add up to: Mn +6.56 meV. In such a sum each counts as positive where it favours this order. In the model, parallel spins lie 11 meV per spin above this order, with the structure held.", "In the model this order is stable against every small turn, so no spiral, canting or other order lies lower. But the coupling that the model lacks, two steps along a row, can turn such an order into a spiral, and usually lowers the ordering temperature. So a spiral isn't ruled out for the crystal.", "Couplings that oppose this order cancel 42% of those that favour it. The Monte Carlo's figure is sensitive to errors in that share.", "The remaining notes are on the crystal's structure and ground state.", "The crystal lies 57 meV per atom above another structure of this formula, a measured one (COD 9007535) in space group P4_2/mnm."]}, "run_times": {"this_property": ["r²SCAN+U single point, 23 runs (spin-polarised): from 11 s (12 atoms, 72 k-points) to 24 s (24 atoms, 36 k-points) on 4 vCPUs (AMD EPYC), summing to 7.0 min.", "r²SCAN+U single point (24 atoms, 36 k-points, spin-polarised): 8 s on 16 vCPUs (AMD EPYC).", "UppASD, classical Heisenberg Monte Carlo temperature scan with the model's ground state and spin waves (4 spins and 76 couplings per cell, supercells of some thousands of spins): 44 s on 16 vCPUs (AMD EPYC).", "Together these used 42 vCPU-minutes."]}}